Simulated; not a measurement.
{"formula": "Y2Ni2SiC", "space_group": "Immm", "property": "Bader charges", "method": {"name": "r²SCAN, with Bader's analysis of the density", "program": "our DFT code", "known_error": "In our tests on over 100 crystals, our DFT code's and VASP's mean charges of an element differed by 0.01 e in the median, and by about 0.3 e at most, in perchlorates, where our DFT code's match a calculation with all the electrons."}, "notes": ["A Bader charge is not an oxidation state: in a salt it's usually smaller, and in an alloy it also counts how the atoms share the space.", "Our own script averages the atoms' charges, and gives any maximum of the density on a bond between two like atoms of a non-metal or metalloid to those atoms.", "Electrons between the atoms, as in an electride, count as an atom's unless the density has a maximum there."], "values": {"mean_charges_e": {"Y": 1.72, "Ni": -0.67, "Si": -0.46, "C": -1.63}, "mean_basin_volumes_Å3": {"Y": 15.8, "Ni": 16.5, "Si": 20.8, "C": 14.1}}, "structure": {"cell": {"a": 3.818, "b": 6.094, "c": 8.55}, "sites": [["Y", "4i", 0, 0, 0.3065], ["Ni", "4g", 0, 0.2063, 0], ["Si", "2b", 0, 0.5, 0.5], ["C", "2d", 0.5, 0, 0.5]], "relaxed_in": "r²SCAN", "starting_structure": "a calculated one, made by putting other elements into a structure from the Materials Project or the Crystallography Open Database and relaxing it with the learned potential PET-OMat"}, "ground_state": {"method": "r²SCAN", "program": "our DFT code", "energy_above_hull_meV_per_atom": 51, "magnetic_order": "none"}, "run_times": {"this_property": ["Our DFT code, r²SCAN single point with Bader charges (6 atoms, 864 k-points): 24 s on 4 vCPUs (AMD EPYC)."]}}